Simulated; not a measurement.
{"formula": "WP2O7", "space_group": "P2_1", "property": "band gap", "method": {"name": "HSE06, without phonons or spin–orbit coupling", "program": "dft", "known_error": "In our one test on a magnet of a 4d or 5d metal HSE06's gap was about 2 eV wider than the measured one, and in 44 magnetic insulators of 3d metals it missed by 0.7 eV on average."}, "notes": ["The least direct gap is taken within one spin.", "Spin–orbit coupling, which is left out, may change this gap.", "An atomic sphere holds only a third to three quarters of a 4d or 5d ion's spin.", "Coordinates of k are in the reciprocal axes of the conventional cell.", "The remaining notes are on the crystal's structure and ground state.", "The gap in r²SCAN+U may be too narrow, but a U on Mo or W can also open a gap in a crystal that is really a metal.", "The magnetic orders were compared without spin–orbit coupling, which is strong on W, and can change which is lowest.", "r²SCAN+U can choose the wrong magnetic order, or give one to a crystal that really has none."], "caution": "Some of these results are doubtful; see the notes after them.", "structure": {"cell": {"a": 4.927, "b": 8.355, "c": 7.032, "beta": 106.75}, "sites": [["W", "2a", 0.219, 0, 0.2288], ["P", "2a", 0.2359, 0.7363, 0.6109], ["P", "2a", 0.3852, 0.3106, 0.0026], ["O", "2a", -0.0089, 0.6797, 0.6843], ["O", "2a", 0.1349, 0.838, 0.4294], ["O", "2a", 0.1475, 0.4328, 0.9628], ["O", "2a", 0.2869, 0.1399, 0.004], ["O", "2a", 0.4233, 0.8534, 0.7788], ["O", "2a", 0.4245, 0.5955, 0.5889], ["O", "2a", 0.4342, 0.8273, 0.14]], "relaxed_in": "r²SCAN+U (U = 3 eV on W)", "starting_structure": "a calculated one from the Alexandria database"}, "values": {"band_gap_eV": 1.85, "gap_type": "indirect", "valence_top_at": "zone-boundary point k = (0.5, 0, 0)", "conduction_bottom_at": "zone-boundary point k = (0, 0, 0.5)", "least_direct_gap_eV": 1.89, "least_direct_gap_at": "zone-boundary point k = (0, 0, 0.5)", "band_gap_with_spin_orbit_eV": null, "sizes_of_the_largest_moments_within_atomic_spheres_μB": {"W": 0.94}}, "ground_state": {"method": "r²SCAN+U", "program": "dft", "energy_above_hull_meV_per_atom": 0, "band_gap_eV": 2.1, "band_gap_with_spin_orbit_eV": 2.07, "magnetic_order": "ferromagnetic", "kind_of_order_is_decided_in_this_method": false}, "notes_on_the_results": {"notes": ["Both edges belong to the majority spin.", "HSE06 can hold up moments and open a false gap in a compound of a 4d or 5d metal that is really a metal, as many ruthenates and molybdates are.", "HSE06 with spin–orbit coupling isn't set up here for magnets. The change that the coupling makes in r²SCAN+U would leave a gap of 1.82 eV, but what it does to this partly filled shell there needn't hold in HSE06.", "The remaining notes are on the crystal's structure and ground state.", "The magnetic order is undecided, since the lowest states are too close to rank with confidence.", "The gap depends on the order: in r²SCAN+U and on the same k-points, another state, with opposed spins and no net moment, has a gap that is 0.08 eV wider."]}, "run_times": {"this_property": ["HSE06 single point with band energies, 2 runs (20 atoms, 36 k-points, bands at 7 k-points, spin-polarised): 63 to 69 s each on 16 vCPUs (AMD EPYC).", "PBEsol+U single point, 2 runs (20 atoms, 12 k-points, spin-polarised): 12 to 14 s each on 4 vCPUs (AMD EPYC).", "PBEsol+U search for the lowest filling of the orbitals (20 atoms, 12 k-points, spin-polarised, light settings): 65 s on 4 vCPUs (AMD EPYC).", "Together these used 41 vCPU-minutes."]}}